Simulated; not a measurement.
{"formula": "In(NO3)3", "space_group": "Cc", "property": "doping limits", "method": {"name": "r²SCAN supercells of the charged native defects, at one k-point, corrected for their size, and set against HSE06's band edges", "program": "VASP 6.6.1, with our DFT code for the band edges and the permittivity, and pydefect 0.10.1 for the correction", "known_error": "Where two crystals' limits differed by 0.75 eV or more, the one with the lower value had reached the higher measured carrier density in 26 of 26 p-type pairs, mostly against three oxides, and 36 of 47 n-type ones, and in wide gaps the limits can be too hopeful by 0.7 eV or more."}, "notes": ["A limit is the Fermi level at which the first of these native defects costs nothing, and says nothing of whether a dopant dissolves or is shallow.", "The remaining notes are on the crystal's structure and ground state.", "The gap in r²SCAN is typically 20 to 30% too narrow, by our tests."], "caution": "The crystal's structure or ground state is in some doubt; see the notes after the results.", "structure": {"cell": {"a": 13.713, "b": 7.641, "c": 8.842, "beta": 122.23}, "sites": [["In", "4a", 0, 0.2292, 0], ["N", "4a", 0.0294, 0.4918, 0.7616], ["N", "4a", 0.2309, 0.162, 0.1845], ["N", "4a", 0.4321, 0.4388, 0.6996], ["O", "4a", 0.0424, 0.3321, 0.8116], ["O", "4a", 0.0559, 0.3864, 0.3635], ["O", "4a", 0.1615, 0.0593, 0.0649], ["O", "4a", 0.1908, 0.2958, 0.2156], ["O", "4a", 0.3361, 0.1312, 0.2678], ["O", "4a", 0.3648, 0.3312, 0.5858], ["O", "4a", 0.4074, 0.5103, 0.8023], ["O", "4a", 0.4879, 0.0118, 0.5952], ["O", "4a", 0.5246, 0.4723, 0.7075]], "relaxed_in": "r²SCAN", "starting_structure": "a calculated one from the Alexandria database"}, "values": {"host_band_gap_eV": 5.3, "p_type_limit_above_valence_band_eV": null, "n_type_limit_below_conduction_band_eV": null, "growth_for_these_limits": "the one that needs the least gas", "are_only_lower_bounds": true}, "ground_state": {"method": "r²SCAN", "program": "our DFT code", "energy_above_hull_meV_per_atom": 0, "magnetic_order": "none"}, "notes_on_the_results": {"notes": ["The limits are from vacancies of In, N and O; the vacancy of a whole NO₃ ion; interstitial In, N and O; the antisites O on N, O on In, N on O and In on O. Of the sites of O, only three were calculated. Net charges are in brackets, with any spin. With its electrons paired, each is taken at its usual charges, or, if it has none, at growing charges of both signs, up to one that is too great for it, and beyond 4 only as far as its ions' full charges lead. Unpaired electrons are tried where one of those states has a level for them. A listed state needn't be the defect's stable one anywhere in the gap, and at a high charge may include carriers that the host traps beside it. No molecular ion was calculated as an interstitial. The supercell has 104 atoms, and its images lie 11.7 Å apart. There, at one mean-value k-point, away from Γ, VASP relaxed 114 defect structures with PBEsol, and then, with r²SCAN, each defect's best at each charge that it held. A relaxation stops, often at its first step in the second functional, once it is predicted to gain under 4 meV more in the first or 8 meV in the second, and that gain is counted. One that runs out of steps may have up to 50 meV left. The size correction (after Kumagai and Oba) uses a static permittivity of 4.3 to 5.6 by axis.", "Aligned by the mean electrostatic potential, HSE06's valence-band top lies 0.97 eV below r²SCAN's, and its conduction-band bottom 0.54 eV above r²SCAN's, whose gap is 3.79 eV with the supercell's settings. HSE06 can make a gap this wide too narrow, and both limits too hopeful. In our tests the limits were up to 0.7 eV too hopeful in main-group oxides and nitrides, and the gaps fell shortest in salts, while those of titanates and a tantalate were about right. The chemical potentials are bounded by the crystal's competing phases, calculated in our DFT code with r²SCAN at 0 K, and by N₂ and O₂ at 1000 K and 1 bar, with free energies from CODATA and the NIST-JANAF tables. Any lower form of its own formula is ignored.", "p-type limit: not settled, since a calculation gave no energy for the O vacancy (2+), interstitial N (5+) and interstitial In (3+) and the atoms didn't settle around one form of the NO₃ vacancy (+), which might pin first. The structures that did settle put it at 0.87 eV or more, counted from the valence-band top into the gap. With the Fermi level at that value, the NO₃ vacancy (+) costs nothing. This is with chemical potentials, counted from the elements at 0 K, of −4.63 eV for In, −0.75 eV for N and 0.00 eV for O, in equilibrium with solid In₂O₃ from the Materials Project. By these energies the crystal can't form from N₂ and O₂ at 1000 K and 1 bar (−1.03 eV for N and −1.10 eV for O), so the growth that needs the least of those gases is taken, whether or not it is the best. For p-type doping it is usually the worst.", "In that growth, with the Fermi level at the valence-band top, the formation energies, in the order in which the donors would pin it, are −0.87 eV for the NO₃ vacancy (+), −0.20 eV for interstitial In (2+, spin 1/2), 1.07 eV for interstitial In (+), 1.98 eV for In on O (+), 3.30 eV for O on N (+) and 4.00 eV for N on O (+). For a lower form of N on O (+) and In on O (3+) there is only a rough estimate from PBEsol, by which each would pin the Fermi level later. Around the NO₃ vacancy (+), its nearest In (at first 2.71 Å away) moves about 0.4 Å outwards, counted from where the ion's middle was.", "n-type limit: not settled, since a calculation gave no energy for the N vacancy (5−) and interstitial O (2−) and the whole cell rearranged around the In vacancy (3−), O on In (5−) and O on In (2−), which might pin first. The structures that did settle put it at 1.10 eV or more, counted from the conduction-band bottom into the gap. With the Fermi level at that value, O on In (3−) costs nothing. This is in the same growth.", "In that growth, with the Fermi level at the conduction-band bottom, the formation energies, in the order in which the acceptors would pin it, are −3.30 eV for O on In (3−), 0.39 eV for O on In (−), 0.97 eV for O on N (−), 1.77 eV for N on O (−) and 4.64 eV for In on O (−). For O on N (3−), O on N (5−), O on N (7−), N on O (3−), a lower form of In on O (−) and In on O (3−) there is only a rough estimate from PBEsol, by which each would pin the Fermi level later. O on In (3−) has 1 O at 1.34 Å, where In had 8 O at 2.18 to 2.39 Å (of which 7 O are now 3.16 to 6.88 Å away), and lies 3.4 Å off the site, and 5 O atoms have moved 1.3 to 1.7 Å off their sites.", "O on N (3+), O on N (2+), O on In (3+), O on In (2+), N on O (3+), N on O (2+), In on O (5+) and In on O (4+) are left out, since each doesn't hold that charge here, and takes electrons from the valence band or from distant atoms. O on In (+) and In on O (2+) are left out, since each gave no energy, so a limit may in truth lie deeper in the gap. Whether a defect holds a charge was tested only in PBEsol or r²SCAN, so a state that is left out might be held with the Fermi level between r²SCAN's band edge and HSE06's. One of the runs for each of O on N (+), O on N (3+), O on In (3+), N on O (+), N on O (3+), O on N (3−), O on N (5−), O on N (7−), O on In (−), O on In (3−), O on In (2−), N on O (3−) and In on O (3−) gave no usable energy, so a cheaper form may have been missed.", "The remaining notes are on the crystal's structure and ground state.", "The crystal's relaxation moved far from the starting structure."]}, "run_times": {"this_property": ["Our DFT code, r²SCAN single point (26 atoms, 3×3×3 k-mesh): 17 s on 4 vCPUs (AMD EPYC).", "Our DFT code, HSE06 single point with band energies (26 atoms, 16 k-points, bands at 1 k-point): 93 s on 16 vCPUs (AMD EPYC).", "Our DFT code, r²SCAN single point with band energies (26 atoms, 60 k-points, bands at 4 k-points): 12 s on 16 vCPUs (AMD EPYC).", "Our DFT code, r²SCAN DFPT Γ-point phonons, permittivity and Born charges with their ground state (26 atoms, 3×3×3 k-mesh, further k-points of its own for the field's response): 82 s on 16 vCPUs (AMD EPYC).", "pydefect, finite-size charge corrections, 87 runs: 2 to 4 s each on 4 vCPUs, summing to 3.6 min.", "Our DFT code, r²SCAN DFPT permittivity and Born charges with their ground state (26 atoms, 3×3×3 k-mesh, further k-points of its own for the field's response): 27 s on 16 vCPUs (Intel Xeon).", "Our DFT code, RPA@r²SCAN dielectric matrix at one q-point with its ground state (26 atoms, 1 k-point, 1,635 empty bands, 150 eV screening cutoff): 25 s on 16 vCPUs (AMD EPYC).", "Our DFT code, DD-RSH-CAM single point (26 atoms, 16 k-points): 2.2 min on 16 vCPUs (Intel Xeon).", "Our DFT code, DD-RSH-CAM's screened stand-in single point with band energies (26 atoms, 16 k-points, bands at 1 k-point): 2.1 min on 16 vCPUs (Intel Xeon).", "Its runs, timed or not, include those on the perfect crystal, and any on an element, but not those behind its hull of competing phases."]}}